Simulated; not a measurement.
{"formula": "CsLiFe2Cl8", "space_group": "C2/m", "property": "relaxed structure and formation energy", "method": {"name": "r²SCAN+U+rVV10 (U = 2.5 eV on Fe)", "program": "dft", "known_error": "On oxides and halides with a U in our tests, it missed measured formation enthalpies by 0.03 eV per atom and volumes by 2% on average. Its competing phases and elements may have used any of our builds. Put on one zero, their energies agreed within 0.13 meV per atom in nine of ten, but about one magnetic run in fifty ended in another state."}, "notes": ["A learned potential took the relaxation's first steps, and DFT finished it. No distortion of lower symmetry was looked for, except any that an order of spins or orbitals brings, so the crystal may be unstable against one.", "The hull is built from a list of measured and predicted phases of these elements, in the same method. Most of those were relaxed by a learned potential and then loosely by DFT, which in a few left the potential's cell as it was.", "The energies of the metals with a U, and of O₂, F₂ and Cl₂, each have a shift that is fitted to measured formation enthalpies.", "A label such as Cl1 counts that element's sites, in the structure's order.", "The formation energy is relative to bcc Cs, bcc Li, Fe's fitted energy and Cl₂'s fitted energy.", "Our list of phases has no other structure of this formula, so none was compared.", "Its gap is called direct or indirect in the zone of the magnetic cell, which is twice as large as the crystal's primitive cell and folds its bands.", "In our tests on five chlorides and bromides, the gap in r²SCAN with a U was up to 1.5 eV too narrow.", "r²SCAN+U+rVV10 can choose the wrong magnetic order, or give one to a crystal that really has none."], "structure": {"cell": {"a": 10.181, "b": 7.153, "c": 9.5, "beta": 102.24}, "sites": [["Cs", "2a", 0, 0, 0], ["Li", "2c", 0, 0, 0.5], ["Fe", "4i", 0.4033, 0, 0.7005], ["Cl", "4i", 0.2454, 0, 0.5035], ["Cl", "4i", 0.3281, 0, 0.9022], ["Cl", "8j", 0.0354, 0.2525, 0.701]], "relaxed_in": "r²SCAN+U+rVV10 (U = 2.5 eV on Fe)", "before_relaxation": {"source": "a calculated one from the Alexandria database", "space_group": "C2/m", "cell": {"a": 10.858, "b": 7.215, "c": 10.032, "beta": 98.17}, "sites": [["Cs", "2a", 0, 0, 0], ["Li", "2c", 0, 0, 0.5], ["Fe", "4i", 0.3878, 0, 0.7025], ["Cl", "4i", 0.2399, 0, 0.5292], ["Cl", "4i", 0.3192, 0, 0.8997], ["Cl", "8j", 0.0078, 0.2512, 0.6941]]}}, "values": {"formation_energy_eV_per_atom": -1.44, "energy_above_hull_meV_per_atom": 33, "band_gap_eV": 2.64, "gap_is_direct": false, "least_direct_gap_eV": 2.68, "density_g_per_cm3": 2.63, "volume_Å3_per_atom": 28.17, "magnetic_order": "antiferromagnetic", "kind_of_order_is_decided_in_this_method": true, "net_moment_μB_per_formula_unit": 0.0, "dimensions_of_bonding": 3, "is_polar": false, "nearest_neighbours_Å": {"Fe–Cl": 2.19, "Li–Cl": 2.49, "Cs–Cl": 3.45}, "neighbours": {"Cs": "10 Cl (4 at 3.45, 2 at 3.65 and 4 at 4.00 Å)", "Li": "6 Cl (2 at 2.49 and 4 at 2.60 Å) [LiCl₆ octahedron]", "Fe": "4 Cl (1 at 2.19, 1 at 2.21 and 2 at 2.22 Å) [FeCl₄ tetrahedron, angles 106 to 114°]", "Cl1": "1 Fe at 2.19 Å and 1 Li at 2.49 Å", "Cl2": "1 Fe at 2.21 Å and 3 Cs (1 at 3.65 and 2 at 4.00 Å)", "Cl3": "1 Fe at 2.22 Å, 1 Li at 2.60 Å and 1 Cs at 3.45 Å"}, "lowest_mixture_of_other_formulas": [{"formula": "FeCl3", "space_group": "R-3", "share_of_atoms": 0.444, "formation_energy_eV_per_atom": -1.054, "structure_is_from": "the Materials Project"}, {"formula": "Cs3Fe2Cl9", "space_group": "P6_3/mmc", "share_of_atoms": 0.389, "formation_energy_eV_per_atom": -1.696, "structure_is_from": "the Materials Project"}, {"formula": "LiCl", "space_group": "Fm-3m", "share_of_atoms": 0.167, "formation_energy_eV_per_atom": -2.07, "structure_is_from": "the Materials Project"}], "energy_above_that_mixture_meV_per_atom": 33}, "notes_on_the_results": {"notes": ["Through its 6 Cl, Li shares corners with 6 Fe. Through its 4 Cl, Fe shares corners with 3 Li. That count leaves out Cs.", "Occupations of the d shells' natural orbitals, out of 1 for each spin, with U = 2.5 eV on Fe: Fe, majority 1.00 × 5 and minority 0.24 × 2, 0.23, 0.13, 0.12."]}, "run_times": {"relaxation_and_ground_state": ["The learned potential PET-OMat, first guess at the structure, which DFT may not use (12 atoms): 9 s on 4 vCPUs (Intel Xeon).", "r²SCAN+U+rVV10 single point, 8 runs (12 atoms): from 9 s (24 k-points, spin-polarised, light settings) to 21 s (30 k-points, spin-polarised) on 4 vCPUs, summing to 1.8 min.", "r²SCAN+U+rVV10 single point, 21 runs (spin-polarised): from 7 s (24 atoms, 12 k-points, light settings) to 45 s (24 atoms, 64 k-points) on 16 vCPUs, summing to 4.7 min.", "r²SCAN+U+rVV10 relaxation, 2 runs (12 atoms, 30 k-points, spin-polarised): 7 s (2 steps) and 25 s (7 steps) on 16 vCPUs (Intel Xeon).", "r²SCAN+U+rVV10 single point with band energies, 2 runs (24 atoms, 64 k-points, spin-polarised): 49 s (bands at 21 k-points) and 57 s (bands at 52 k-points) on 16 vCPUs (Intel Xeon).", "Together these used 2.0 vCPU-hours."]}}